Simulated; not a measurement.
{"formula": "NiPt2Sn4", "space_group": "R-3m", "property": "plasma frequency and Fermi velocity", "method": {"name": "r²SCAN", "program": "The DFT code and BoltzTraP2 26.3.1", "known_error": "In our tests on 28 metals, its plasma frequencies missed the measured ones by 13% in the median and were mostly too high, most of all in the magnets Fe and FeSn, at 1.7 and 2.6 times the measured."}, "notes": ["BoltzTraP2 interpolated the bands from 169 irreducible k-points. The sums over the Fermi surface are at 300 K, without spin–orbit coupling. The plasma frequency is Drude's, unscreened. All electrons are taken to have one mean free path λ, which isn't calculated. Correlations that make electrons heavier are left out."], "structure": {"cell": {"a": 4.246, "c": 27.338}, "sites": [["Ni", "3a", 0, 0, 0], ["Pt", "6c", 0, 0, 0.0945], ["Sn", "6c", 0, 0, 0.2009], ["Sn", "6c", 0, 0, 0.3755]], "relaxed_in": "r²SCAN", "starting_structure": "a calculated one from the Alexandria database"}, "values": {"plasma_frequency_eV": 6.07, "rms_fermi_velocity_1e5_m_per_s": 9.36, "resistivity_times_mean_free_path_1e-16_ohm_m2": 12.7, "lowest_plasma_frequency_eV": 4.36, "highest_plasma_frequency_eV": 6.76, "resistivity_times_mean_free_path_along_best_axis_1e-16_ohm_m2": 10.3, "resistivity_times_mean_free_path_along_worst_axis_1e-16_ohm_m2": 23.6}, "ground_state": {"method": "r²SCAN", "program": "dft", "energy_above_hull_meV_per_atom": 25, "magnetic_order": "none"}, "notes_on_the_results": {"notes": ["The plasma frequency is 6.76 eV in the ab plane and 4.36 along c, with a root mean square of 6.07. On their own k-mesh, these sums have 0.33 states per eV and atom at the Fermi level.", "The resistivity times λ is 10.3 × 10⁻¹⁶ Ω m² in the ab plane and 23.6 along c, with a harmonic mean of 12.7."]}, "run_times": {"this_property": ["r²SCAN single point with band energies, 2 runs (7 atoms, 392 k-points): 17 s (bands at 66 k-points) and 35 s (bands at 169 k-points) on 4 vCPUs (AMD EPYC).", "r²SCAN single point with band energies (7 atoms, 392 k-points, bands at 320 k-points): 13 s on 16 vCPUs (AMD EPYC).", "BoltzTraP2, band interpolation and Boltzmann transport, 2 runs (7 atoms, 6 bands): 12 s (169 irreducible k-points) and 14 s (66 irreducible k-points) on 4 vCPUs (AMD EPYC).", "Together these used 8.7 vCPU-minutes."]}}